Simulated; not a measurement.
{"formula": "Pt3In2Sn2", "space_group": "C2/m", "property": "relaxed structure and formation energy", "method": {"name": "r²SCAN", "program": "our DFT code", "known_error": "On alloys and other crystals with few anions or none in our tests, it missed measured formation enthalpies by 0.05 eV per atom and volumes by 1.5% on average. Its competing phases and elements may have used any of our builds. Put on one zero, their energies agreed within 0.13 meV per atom in nine of ten, but about one magnetic run in fifty ended in another state."}, "notes": ["The values with spin–orbit coupling rest on a further run, with no atom moved. All the others leave it out. In our tests on six compounds, our DFT code and VASP differed by 0.01 eV per atom on average in the coupling's effect on the formation energy.", "The hull is built from a list of measured and predicted phases of these elements, in the same method. Most of those were relaxed by a learned potential and then loosely by DFT, which in a few left the potential's cell as it was.", "In our tests the cohesive energies of 22 transition metals missed by 0.4 eV per atom on average, and a compound carries its elements' errors in proportion.", "The states at the Fermi level are averaged over about 0.1 eV.", "A label such as Pt1 counts that element's sites, in the structure's order.", "The formation energy is relative to fcc Pt, tetragonal In and grey Sn.", "Our list of phases has no other structure of this formula, so none was compared.", "r²SCAN puts grey tin, the reference for Sn, about 0.1 eV per atom too far below white tin, the metal (against the real difference in Mehl et al., arXiv:2010.07168). So a metal's formation energy can be about 0.1 eV too high for each Sn atom, as our fit to measured intermetallics also finds, with a wide scatter. That changes its energy above the hull only where elemental Sn is a competing phase."], "values": {"formation_energy_eV_per_atom": -0.516, "energy_above_hull_meV_per_atom": 91, "cohesive_energy_eV_per_atom": 4.57, "band_gap_eV": 0.0, "states_at_fermi_level_per_eV_per_atom": 0.34, "unenhanced_sommerfeld_coefficient_mJ_per_K2_per_mol_of_atoms": 0.79, "density_g_per_cm3": 12.03, "volume_Å3_per_atom": 20.75, "magnetic_order": "none", "formation_energy_with_spin_orbit_eV_per_atom": -0.488, "band_gap_with_spin_orbit_eV": 0.0, "states_at_fermi_level_with_spin_orbit_per_eV_per_atom": 0.35, "dimensions_of_bonding": 3, "is_polar": false, "nearest_neighbours_Å": {"Pt–In": 2.71, "Pt–Sn": 2.74}, "neighbours": {"Pt1": "2 In at 2.71 Å, 4 Sn at 2.76 Å and 2 Pt at 2.81 Å", "Pt2": "3 Sn (2 at 2.74 and 1 at 3.11 Å), 4 In (1 at 2.78 and 3 at 2.80 Å) and 3 Pt (1 at 2.81 and 2 at 2.89 Å)", "In": "5 Pt (1 at 2.71, 1 at 2.78 and 3 at 2.80 Å), 2 In at 3.19 Å and 3 Sn (1 at 3.48 and 2 at 3.51 Å)", "Sn": "5 Pt (2 at 2.74, 2 at 2.76 and 1 at 3.11 Å), 1 Sn at 2.92 Å and 3 In (1 at 3.48 and 2 at 3.51 Å)"}, "lowest_mixture_of_other_formulas": [{"formula": "PtSn", "space_group": "P6_3/mmc", "share_of_atoms": 0.571, "formation_energy_eV_per_atom": -0.607, "structure_is_from": "the Materials Project"}, {"formula": "PtIn2", "space_group": "Fm-3m", "share_of_atoms": 0.429, "formation_energy_eV_per_atom": -0.608, "structure_is_from": "the Materials Project"}], "energy_above_that_mixture_meV_per_atom": 91}, "structure": {"cell": {"a": 12.729, "b": 4.233, "c": 5.545, "beta": 103.42}, "sites": [["Pt", "2a", 0, 0, 0], ["Pt", "4i", 0.2046, 0, 0.3301], ["In", "4i", 0.1796, 0, 0.8155], ["Sn", "4i", 0.4333, 0, 0.6821]], "relaxed_in": "r²SCAN", "before_relaxation": {"source": "a calculated one from the Alexandria database", "space_group": "C2/m", "cell": {"a": 12.762, "b": 4.28, "c": 5.614, "beta": 103.47}, "sites": [["Pt", "2a", 0, 0, 0], ["Pt", "4i", 0.2048, 0, 0.332], ["In", "4i", 0.1796, 0, 0.8155], ["Sn", "4i", 0.4345, 0, 0.6839]]}}, "notes_on_the_results": {"notes": ["DFT reaches this structure both by itself and after a learned potential has taken the relaxation's first steps. No distortion of lower symmetry was looked for, except any that an order of spins or orbitals brings, so the crystal may be unstable against one.", "No lower state came from starting with parallel spins."]}, "run_times": {"relaxation_and_ground_state": ["The learned potential PET-MAD, first guess at the structure, which DFT may not use (7 atoms): 10 s on 4 vCPUs (AMD EPYC).", "Our DFT code, r²SCAN single point, 6 runs (7 atoms): from 10 s (72 k-points, spin-polarised) to 25 s (588 k-points) on 4 vCPUs (AMD EPYC), summing to 92 s.", "Our DFT code, r²SCAN relaxation, 2 runs (7 atoms): 18 s (315 k-points, 8 steps) and 23 s (588 k-points, 4 steps) on 16 vCPUs (AMD EPYC).", "Our DFT code, r²SCAN relaxation (7 atoms, 100 k-points, 5 steps): 13 s on 4 vCPUs (AMD EPYC).", "Our DFT code, r²SCAN single point with band energies (7 atoms, 315 k-points, bands at 433 k-points): 12 s on 16 vCPUs (AMD EPYC).", "Our DFT code, r²SCAN single point with density of states (7 atoms, 147 k-points, 1,176-point k-mesh for the density of states): 12 s on 16 vCPUs (AMD EPYC).", "Our DFT code, r²SCAN+SOC single point with density of states (7 atoms, 147 k-points, 1,176-point k-mesh for the density of states): 35 s on 16 vCPUs (AMD EPYC).", "Together these used 34 vCPU-minutes."]}}